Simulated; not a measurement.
{"formula": "La2Pd4Au2Ge", "space_group": "I4/mmm", "property": "band gap", "method": {"name": "HSE06, without phonons or spin–orbit coupling", "program": "dft", "known_error": "In our tests HSE06 closed several narrow gaps, of up to 0.3 eV, and an optical one of 0.75 eV. A zero can also be false where the real crystal has a lower symmetry."}, "structure": {"cell": {"a": 6.298, "c": 9.225}, "sites": [["La", "4d", 0, 0.5, 0.25], ["Pd", "8h", 0.2749, 0.2749, 0], ["Au", "4e", 0, 0, 0.2846], ["Ge", "2a", 0, 0, 0]], "relaxed_in": "r²SCAN", "starting_structure": "a calculated one from the Alexandria database"}, "values": {"band_gap_eV": 0.0, "band_gap_with_spin_orbit_eV": null}, "ground_state": {"method": "r²SCAN", "program": "dft", "energy_above_hull_meV_per_atom": 108, "band_gap_eV": 0.0, "band_gap_with_spin_orbit_eV": 0.0, "magnetic_order": "none"}, "notes_on_the_results": {"notes": ["HSE06 with spin–orbit coupling wasn't run, since so plain a metal would have no gap with it either."]}, "run_times": {"this_property": ["HSE06 single point with band energies (9 atoms, 75 k-points, bands at 10 k-points): 17 s on 16 vCPUs (AMD EPYC)."]}}